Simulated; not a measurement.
{"guest": "Sb", "face": "TaSi₂(10-12)", "about": "Sb in place of Si, from the face inwards. That bears on whether it gathers at the face of a growing film of TaSi2, or is buried in it. The face was cut from the crystal with a = 4.80, c = 6.59 Å, with Si outermost.", "method": "Plane-wave PAW DFT in VASP 6.6.1, with its usual datasets at 450 eV. rev-vdW-DF2 made the structures, from the proposals of the learned potential PET-MAD. RPBE, BEEF-vdW and r²SCAN+rVV10 are single points on those, with all lengths scaled to each one's own lattice. The face is an ideal one, in a small cell with no other defect, and energies are electronic unless they say otherwise. The slab is Ta24Si52, 10.2 Å thick with its lowest 24 atoms held, in a cell of 1.02 nm² by 23.9 Å. Its k-mesh is 2×2 shifted for structures and 4×3 shifted for energies, which are extrapolated from a Gaussian smearing of 0.2 eV, and have a dipole correction. The slab's runs have no spin, and each state was tested for a magnet from one start in rev-vdW-DF2. As the clean slab relaxed, an atom moved by 0.37 Å from the ideal cut. Against rev-vdW-DF2's, lengths are +0.6% in RPBE, +0.0% in BEEF-vdW, -0.5% in r²SCAN+rVV10. The guest is counted from SbH3 less 3/2 H2, in the gas, and the atom that it replaces from solid Si, which needn't be in equilibrium with this compound.", "search": "One Si atom was replaced in each of 4 of its planes. At each site, PET-MAD relaxed 32 starts up to 1.5 Å off the site, and DFT the lowest one or two that stayed within 2.4 Å of it and left the other atoms on theirs. Any structure in which whole planes of the film had slid was set aside, even if lower, since these values are for the unfaulted film. The guest may be lower between the atoms, on top of the face, or where a neighbour has filled the site, none of which is sought here, and nor is any barrier.", "known_errors": ["Our check against measurements, mostly quoted ones, had only lone atoms in pure metals, with no halogen and only two on a lattice site. It added the interstitials' zero-point energies. For the deepest H's energy against the enthalpy of solution in the bulk, in 14 cases (H), rev-vdW-DF2 was off by a mean 0.11 eV (24% of their mean size), and by 21% in the changes between them, which met our mark. The first figure is 42% in RPBE, 52% in BEEF-vdW and 23% in r²SCAN+rVV10. For the face's state against the deepest, beside the enthalpy of segregation, in 15 cases (C, S, Si and H), rev-vdW-DF2 was off by a mean 0.29 eV (23% of their mean size), and by 56% in the changes between them, which missed our mark. The first figure is 25% in RPBE, 25% in BEEF-vdW and 30% in r²SCAN+rVV10. Those on a lattice site were off by 0.70 eV (50%) and 0.75 eV (79%), against measurements that we had marked beforehand as weak.", "In random samples, the differences between a case's states and tops moved by a mean 0.01 eV (1% of their mean size) and at most 0.10 eV, in 174 cases, with two more k-points each way in rev-vdW-DF2. Lone atoms' formation energies then moved by a mean 0.01 eV (1% of their mean size) and at most 0.14 eV, in 171 cases. The Bader charges' grid wasn't tested.", "Our DFT code, a second code with its own datasets, differed on the energies between states and tops by a mean 0.02 eV (1% of their mean size) and at most 0.14 eV, in 122 cases, and in r²SCAN+rVV10 by a mean 0.02 eV (1% of their mean size) and at most 0.15 eV, in 122 cases. It didn't repeat the formation energies.", "On lattice sites, a larger slab moved those differences in rev-vdW-DF2 by a mean 0.11 eV (13% of their mean size) and at most 0.53 eV, in 18 cases, and the formation energies by a mean 0.09 eV (5% of their mean size) and at most 0.59 eV, in 20 cases.", "Between the atoms, a larger slab moved those differences in rev-vdW-DF2 by a mean 0.08 eV (4% of their mean size) and at most 0.37 eV, in 9 cases, and the formation energies by a mean 0.05 eV (4% of their mean size) and at most 0.20 eV, in 9 cases.", "With three times the starts, on the same potential, 1 of 119 states and 1 of 15 tops were new or over 0.05 eV lower."], "sites": [{"site_under_the_outermost_atoms_Å": 0.0, "the_guest_lies": "in the site", "formation_energy_eV": {"rev-vdW-DF2": -2.0, "RPBE": -1.49, "BEEF-vdW": -1.85, "r²SCAN+rVV10": -1.97, "range": "0.51 eV, 28% of their mean size", "signs": "agree"}, "energy_over_that_at_4.2_Å_eV": {"rev-vdW-DF2": -2.2, "RPBE": -2.24, "BEEF-vdW": -2.31, "r²SCAN+rVV10": -2.32, "range": "0.12 eV, 5% of their mean size", "signs": "agree"}, "in_rev-vdW-DF2": {"move_off_the_site_Å": 0.44, "height_over_the_clean_face's_outermost_atoms_Å": 0.43, "nearest_neighbours_Å": {"Si": [2.8, 2.85, 3.4], "Ta": [2.86, 2.89, 2.9]}, "bader_charge_e": -0.31, "largest_move_of_a_film_atom_Å": 0.05, "it_and_its_neighbours_Å": "Sb 0.00 0.00 0.43; Si -0.04 2.10 -1.42; Si -1.25 -1.05 -1.90; Ta 2.41 0.95 -0.78; Ta 1.17 -2.05 -1.22; Ta -2.45 0.94 -0.80; Si -1.18 -3.09 -0.37"}}, {"site_under_the_outermost_atoms_Å": 0.4, "the_guest_lies": "in the site", "formation_energy_eV": {"rev-vdW-DF2": -2.14, "RPBE": -1.63, "BEEF-vdW": -2.0, "r²SCAN+rVV10": -2.1, "range": "0.51 eV, 26% of their mean size", "signs": "agree"}, "energy_over_that_at_4.2_Å_eV": {"rev-vdW-DF2": -2.34, "RPBE": -2.38, "BEEF-vdW": -2.47, "r²SCAN+rVV10": -2.46, "range": "0.13 eV, 5% of their mean size", "signs": "agree"}, "in_rev-vdW-DF2": {"move_off_the_site_Å": 0.47, "height_over_the_clean_face's_outermost_atoms_Å": 0.1, "nearest_neighbours_Å": {"Si": [2.81, 2.86, 3.29, 3.37], "Ta": [2.91, 2.97, 2.99]}, "bader_charge_e": -0.29, "largest_move_of_a_film_atom_Å": 0.05, "it_and_its_neighbours_Å": "Sb 0.00 0.00 0.10; Si 1.14 -0.86 -2.32; Si -0.01 2.06 -1.90; Ta -1.25 -2.00 -1.60; Ta 2.41 1.10 -1.24; Ta -2.44 1.11 -1.23; Si 1.20 -2.97 -0.65; Si 1.18 3.15 -0.01"}}, {"site_under_the_outermost_atoms_Å": 1.9, "the_guest_lies": "in the site", "formation_energy_eV": {"rev-vdW-DF2": 0.08, "RPBE": 0.62, "BEEF-vdW": 0.34, "r²SCAN+rVV10": 0.24, "range": "0.54 eV, 169% of their mean size", "signs": "agree"}, "energy_over_that_at_4.2_Å_eV": {"rev-vdW-DF2": -0.12, "RPBE": -0.13, "BEEF-vdW": -0.13, "r²SCAN+rVV10": -0.11, "range": "0.02 eV, 16% of their mean size", "signs": "agree"}, "in_rev-vdW-DF2": {"move_off_the_site_Å": 0.16, "height_over_the_clean_face's_outermost_atoms_Å": -1.75, "nearest_neighbours_Å": {"Ta": [2.66, 2.72, 2.74, 2.81, 3.06], "Si": [2.68, 2.74, 2.83, 2.98, 3.01, 3.19]}, "bader_charge_e": -0.39, "largest_move_of_a_film_atom_Å": 0.48, "it_and_its_neighbours_Å": "Sb 0.00 0.00 -1.75; Ta -1.26 2.10 -0.71; Si 1.26 1.30 0.22; Ta 2.46 -1.01 -1.16; Si -1.21 -1.90 -3.30; Ta -2.50 -1.00 -1.21; Ta 1.22 -0.73 -4.17; Si 0.31 -2.34 -0.19; Si 2.42 1.28 -2.93; Si -2.47 1.30 -2.88; Ta -0.01 2.33 -3.74; Si 1.16 -2.89 -2.41"}}, {"site_under_the_outermost_atoms_Å": 4.2, "the_guest_lies": "in the site", "formation_energy_eV": {"rev-vdW-DF2": 0.2, "RPBE": 0.75, "BEEF-vdW": 0.46, "r²SCAN+rVV10": 0.36, "range": "0.55 eV, 124% of their mean size", "signs": "agree"}, "in_rev-vdW-DF2": {"move_off_the_site_Å": 0.07, "height_over_the_clean_face's_outermost_atoms_Å": -4.09, "nearest_neighbours_Å": {"Ta": [2.7, 2.72, 2.79, 2.81, 2.87], "Si": [2.71, 2.73, 2.79, 2.89, 2.89, 3.24, 3.27]}, "bader_charge_e": -0.35, "largest_move_of_a_film_atom_Å": 0.18, "it_and_its_neighbours_Å": "Sb 0.00 0.00 -4.09; Ta -0.04 0.24 -1.40; Si 0.05 2.57 -3.24; Ta -1.26 -0.89 -6.34; Si 1.24 -1.97 -5.52; Ta 2.41 -1.14 -3.27; Si 2.41 1.07 -5.00; Ta -0.02 2.17 -5.88; Ta -2.50 -1.14 -3.25; Si -0.13 -2.27 -2.31; Si -2.55 1.03 -5.00; Si 2.35 1.32 -2.31; Si 1.18 0.18 -7.14"}}], "run_times": ["rev-vdW-DF2 single points on a crystal at several volumes in VASP, 2 runs (2 to 9 atoms): 395 to 716 s each on 16 vCPUs (AMD EPYC).", "RPBE single points on a crystal at several volumes in VASP, 2 runs (2 to 9 atoms): 23 to 119 s each on 16 vCPUs (AMD EPYC).", "BEEF-vdW single points on a crystal at several volumes in VASP, 2 runs (2 to 9 atoms): 395 to 758 s each on 16 vCPUs (AMD EPYC).", "r²SCAN+rVV10 single points on a crystal at several volumes in VASP, 2 runs (2 to 9 atoms): 367 to 454 s each on 16 vCPUs (AMD EPYC).", "a search with the learned potential PET-MAD, 5 runs (76 atoms): 63 to 112 s each on 16 vCPUs (AMD EPYC, Intel Xeon).", "rev-vdW-DF2 relaxation of a slab in VASP, with the learned potential PET-MAD choosing the steps, 7 runs (76 atoms): 509 to 805 s each on 16 vCPUs (AMD EPYC, Intel Xeon).", "rev-vdW-DF2 single point on a slab in VASP, with Bader's charges by critic2, 5 runs (76 atoms): 497 to 811 s each on 16 vCPUs (AMD EPYC, Intel Xeon).", "RPBE, BEEF-vdW and r²SCAN+rVV10 single points on a slab in VASP, 5 runs (76 atoms): 2,174 to 3,520 s each on 16 vCPUs (AMD EPYC, Intel Xeon).", "rev-vdW-DF2 test for spin in VASP, 5 runs (76 atoms): 698 to 1,075 s each on 16 vCPUs (AMD EPYC, Intel Xeon).", "rev-vdW-DF2 relaxation of a molecule, and its single points in four functionals, in VASP, 2 runs (2 to 4 atoms): 132 to 213 s each on 16 vCPUs (AMD EPYC)."]}